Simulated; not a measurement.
{"material": "A free film of rock salt (Fm-3m) MgO with (100) faces, 8 layers of cations thick, in a 2×2 cell, at its crystal's own lattice, with 2 × (NH3 taken up) on each face of the cell", "series": ["A free film of rock salt (Fm-3m) MgO with (100) faces, 8 layers of cations thick, in a 2×2 cell, at its crystal's own lattice, with both faces ended alike. What changes is the ending.", "A free film of rock salt (Fm-3m) MgO with (100) faces, 8 layers of cations thick, in a 2×2 cell, at its crystal's own lattice, with n × (NH3 taken up) on each face of the cell. What changes is the number n."], "method": "Plane-wave PAW DFT in VASP 6.6.1, with static nuclei and a 600 eV cutoff, on a neutral periodic film of Mg32O32H12N4 with 14 Å of vacuum and a dipole correction. It was cut from the crystal's r²SCAN+rVV10 structure (indexed on a cell of 4.187, 4.187 and 4.187 Å at 90.0°, 90.0° and 90.0°), with a face of 5.921 × 5.921 Å at 90.0°. Energies are on a 2×2 k-mesh that is shifted off Γ. Levels are on a 3×3 one with Γ, which can miss a band's edge, and so are HSE06's energies, as differences from r²SCAN+rVV10's. One-shot HSE06 is HSE06's energy and levels on r²SCAN+rVV10's orbitals, without self-consistency. There is no vibrational energy, substrate or electrode. The learned potential PET-MAD, with an electrostatic term of ours, relaxed 603 arrangements of a face on 1 cut of the crystal, with the inside held, and then 48 whole films. With its steps, r²SCAN+rVV10 relaxed 3 structures, and this is the lowest that keeps the phase. The others ended +0.06 and +0.12 eV from it. No larger cell was searched, and no other phase unless the film fell into it. Its cations were cut only as they can be in the face's smallest cell. Every atom was free, with no symmetry. The other functionals' values are single points on that structure and on its crystal's. By our own marks, a film keeps its phase if at most a twentieth of its middle layers' bonds break, as few are new, and as vectors they lie within 0.35 Å of the crystal's on average. A bond that moves by over 1.2 Å counts as broken.", "known_errors": ["r²SCAN+rVV10's adsorption energies of water, with no vibrations, against 10 heats measured on oxides' powders: 39% off on average (our mark is 25%), and 10 are too large in size; the changes between them are 59% off (mark 50%), and 26 of 33 go the right way. This missed our marks.", "r²SCAN+rVV10's adsorption energies of water and ammonia, with no vibrations, against 6 from thermal desorption off single faces of TiO2 and MgO: 24% off on average (our mark is 25%), and 5 are too large in size; the changes between them are 40% off (mark 50%), and 6 of 6 go the right way. This met our marks.", "r²SCAN+rVV10's surface energies with water, against 7 measured on powders: 62% off on average (our mark is 25%), and 0 are too large in size; the changes between them are 92% off (mark 50%), and 13 of 17 go the right way. This missed our marks.", "The crystals' ionisation energies in HSE06, one-shot or self-consistent, against 9 from photoemission on oxides and GaN: 7% off on average (our mark is 10%), and 3 are too large in size; the changes between them are 71% off (mark 50%), and 24 of 27 go the right way. This missed our marks.", "A search with twice the effort, from another seed, found a lower form, by over 0.02 J/m², in 3 of 34 films with an ending or moved ions that keep their phase. The largest gain was 0.09 J/m², or 8% of their mean surface energy.", "The records give the forms so found, but a film with no such start may have missed as much.", "With hydrogen on the faces, the levels depend on which of several nearly tied arrangements is lowest. In 33 of our first 94 watered films with several forms, those within 0.1 eV of each other differed by over 0.5 eV in the vacuum's step, and by up to 1.9 eV, or 30% of an ionisation energy.", "In PBEsol, Quantum ESPRESSO's energies for each area differ from VASP's by 1.1% on average, in 82 of our bare films.", "On average over the 12 of our bare MgO films that had both, one-shot HSE06 differs from self-consistent HSE06 by 0.3% in the energy for each area, +0.18 eV (+3.1%) in the ionisation energy and +0.05 eV (+1.3%) in the gap."], "thickness_at_the_crystal's_density_nm": 1.67, "r²SCAN+rVV10_phase": "Of the 144 bonds that its middle has as cut, it has broken 0, and it has made 0 new. As vectors they lie 0.01 Å from the crystal's. The coordination there is 6.0. So it keeps its phase.", "energies": {"about": "The film's energy over that of its crystal and the gases, for the area of its two faces, so it's their mean. The cell takes up 4 NH3, as free molecules at 0 K.", "surface_energy_J_per_m2": {"r²SCAN+rVV10": 0.728, "r²SCAN": 0.662, "PBEsol": 0.574, "LDA": 0.515, "one-shot HSE06": 0.685, "spread_as_percent_of_the_main_value": 29}, "the_compound's_usual_phase": "rock salt (Fm-3m)", "the_film's_energy_over_that_phase's_crystal_and_the_gases_meV_per_cation": {"r²SCAN+rVV10": 99.5, "r²SCAN": 90.6, "PBEsol": 78.5, "LDA": 70.4, "one-shot HSE06": 93.6}, "coverage": "5.70 × (NH3 taken up) per nm²", "energy_of_the_change_from_the_bare_film_eV": {"for": "each (NH3 taken up)", "r²SCAN+rVV10": -0.609, "r²SCAN": -0.476, "PBEsol": -0.467, "LDA": -0.743, "one-shot HSE06": -0.323, "methods_agree_on_the_sign": "yes"}}, "r²SCAN+rVV10_stress": {"about": "The film's stress beyond its crystal's, as the mean of its two faces. It's positive where a face would shrink, and x is along the cell's first axis.", "surface_stress_N_per_m": {"xx": 2.49, "yy": 2.49, "xy": 0.0}}, "levels_eV": {"the_top's_vacuum_over_the_bottom's": {"r²SCAN+rVV10": 0.0, "r²SCAN": 0.0, "PBEsol": 0.0, "LDA": 0.0}, "about_the_edges": "Against the vacuum beside each face. The film's own edges are its last filled and first empty levels, wherever in the film they lie. The crystal's edges are those of the bulk, placed by the mean potential at the middle layers' cations, so they leave out surface states and confinement.", "the_film's_own_edges": {"r²SCAN+rVV10": {"top": {"ionisation_energy": 3.58, "electron_affinity": 0.65}, "bottom": {"ionisation_energy": 3.57, "electron_affinity": 0.65}, "gap": 2.92}, "one-shot HSE06": {"top": {"ionisation_energy": 4.36, "electron_affinity": 0.7}, "bottom": {"ionisation_energy": 4.36, "electron_affinity": 0.7}, "gap": 3.66}}, "the_crystal's_edges": {"r²SCAN+rVV10": {"top": {"ionisation_energy": 3.56, "electron_affinity": -2.19}, "bottom": {"ionisation_energy": 3.55, "electron_affinity": -2.19}, "gap": 5.75}, "one-shot HSE06": {"top": {"ionisation_energy": 4.34, "electron_affinity": -2.26}, "bottom": {"ionisation_energy": 4.33, "electron_affinity": -2.27}, "gap": 6.6}}, "change_in_the_crystal's_ionisation_energy_from_the_bare_film_as_the_faces'_mean": {"r²SCAN+rVV10": -1.91, "one-shot HSE06": -1.9, "methods_agree_on_the_sign": "yes"}}, "r²SCAN+rVV10_structure": {"about": "Coordinations are Hoppe's effective ones, with their weighted bond lengths. An anion's charge is Bader's, with its hydrogens'. A face's anions are those down to 1.2 Å under its outer layer of cations.", "space_group_within_0.05_A": "C222", "its_cut_leaves_two_like_faces": true, "the_crystal": {"coordination": 6.0, "bond_A": 2.093, "bader_charge_e": 1.67, "anions": ["4 O on 6 cations at 2.09 Å, -1.67 e"]}, "layers_of_cations_from_the_top": {"coordination": [5.4, 6.0, 6.0, 6.0, 6.0, 6.0, 6.0, 5.4], "bond_A": [2.107, 2.097, 2.093, 2.094, 2.094, 2.093, 2.097, 2.107], "bader_charge_e": [1.67, 1.67, 1.67, 1.67, 1.67, 1.67, 1.67, 1.67]}, "spacings_between_them_A": [2.08, 2.1, 2.093, 2.096, 2.093, 2.099, 2.08], "their_changes_from_the_crystal's_percent": [-0.6, 0.3, 0.0, 0.1, 0.0, 0.3, -0.6], "each_face's_anions_and_any_foreign_ones_inside": {"top": ["2 NH3 on 1 cation at 2.32 Å, -0.03 e", "4 O on 5 cations at 2.10 Å, -1.66 e"], "bottom": ["2 NH3 on 1 cation at 2.32 Å, -0.03 e", "4 O on 5 cations at 2.10 Å, -1.66 e"]}, "cell_A": [[5.921, 0.0, 0.0], [0.0, 5.921, 0.0], [0.0, 0.0, 35.2]], "fractional_positions": {"H": "0.4996 0.5302 0.8008; 0.9982 0.4722 0.8007; 0.1386 0.3160 0.7691; 0.8597 0.3161 0.7688; 0.3598 0.6842 0.7688; 0.6386 0.6846 0.7688; 0.9342 0.1098 0.2313; 0.5655 0.8887 0.2310; 0.5659 0.6099 0.2310; 0.9341 0.3886 0.2309; 0.7214 0.7496 0.1993; 0.7793 0.2474 0.1992", "N": "0.4994 0.5877 0.7737; 0.9991 0.4131 0.7737; 0.6626 0.7494 0.2262; 0.8373 0.2489 0.2262", "Mg": "0.9997 0.5043 0.7098; 0.4996 0.4953 0.7098; 0.9997 0.9993 0.7061; 0.4997 0.0004 0.7061; 0.7495 0.7482 0.6489; 0.2500 0.7482 0.6489; 0.2495 0.2515 0.6489; 0.7501 0.2515 0.6489; 0.4998 0.4998 0.5892; 0.9998 0.4999 0.5892; 0.4998 0.9999 0.5892; 0.9998 0.9998 0.5892; 0.7498 0.2499 0.5298; 0.7498 0.7497 0.5298; 0.2498 0.2500 0.5298; 0.2498 0.7497 0.5298; 0.9997 0.9998 0.4702; 0.4999 0.9998 0.4702; 0.4999 0.4998 0.4702; 0.9997 0.4998 0.4702; 0.2498 0.7498 0.4108; 0.2498 0.2498 0.4108; 0.7499 0.7498 0.4107; 0.7497 0.2498 0.4107; 0.5014 0.5001 0.3511; 0.9982 0.4995 0.3511; 0.9982 0.0001 0.3511; 0.5014 0.9995 0.3511; 0.2504 0.2498 0.2938; 0.2492 0.7497 0.2938; 0.7453 0.2498 0.2902; 0.7542 0.7497 0.2902", "O": "0.7498 0.7541 0.7089; 0.7495 0.2455 0.7089; 0.2498 0.2455 0.7089; 0.2496 0.7541 0.7089; 0.9998 0.5002 0.6491; 0.4998 0.4995 0.6491; 0.9998 0.9999 0.6482; 0.4998 0.9998 0.6482; 0.2498 0.2504 0.5893; 0.2498 0.7494 0.5893; 0.7498 0.7494 0.5893; 0.7499 0.2504 0.5893; 0.4998 0.9999 0.5297; 0.9998 0.9998 0.5297; 0.4998 0.4998 0.5297; 0.9998 0.4999 0.5297; 0.7498 0.2498 0.4703; 0.7498 0.7499 0.4703; 0.2498 0.2498 0.4702; 0.2498 0.7499 0.4702; 0.9993 0.4998 0.4107; 0.5003 0.4999 0.4107; 0.9993 0.9999 0.4107; 0.5003 0.9998 0.4107; 0.2497 0.2498 0.3517; 0.2499 0.7498 0.3517; 0.7495 0.2498 0.3508; 0.7501 0.7498 0.3508; 0.0041 0.4998 0.2911; 0.4955 0.4996 0.2911; 0.4955 0.9998 0.2911; 0.0041 0.9996 0.2911"}}, "run_times": ["a crystal's r²SCAN+rVV10 relaxation in VASP, with steps from PET-MAD (2 atoms): 89 s on 8 vCPUs (AMD EPYC).", "a search of the faces with the learned potential PET-MAD, 5 runs (16 to 80 atoms): 85 to 599 s each on 16 vCPUs (AMD EPYC, Intel Xeon).", "a film's r²SCAN+rVV10 relaxation in VASP, with steps from PET-MAD (16 atoms): 178 s on 16 vCPUs (AMD EPYC).", "a film's r²SCAN+rVV10 relaxation in VASP, with steps from PET-MAD, 3 runs (80 atoms): 668 to 907 s each on 32 vCPUs (AMD EPYC).", "relaxations with the learned potential PET-MAD (80 atoms): 37 s on 8 vCPUs (Intel Xeon).", "a film's single points in VASP, in r²SCAN+rVV10, r²SCAN, PBEsol and the LDA, with Bader's charges by critic2 (80 atoms): 811 s on 32 vCPUs (AMD EPYC).", "a film's one-shot HSE06 single point in VASP, after one in r²SCAN+rVV10 (80 atoms): 535 s on 32 vCPUs (AMD EPYC).", "a crystal's single points in VASP, in r²SCAN+rVV10, r²SCAN, PBEsol and the LDA, with Bader's charges by critic2, 3 runs (2 to 8 atoms): 55 to 168 s each on 8 vCPUs (AMD EPYC).", "a crystal's one-shot HSE06 single point in VASP, after one in r²SCAN+rVV10, 3 runs (2 to 8 atoms): 62 to 173 s each on 8 vCPUs (AMD EPYC).", "a film's single points in VASP, in r²SCAN+rVV10, r²SCAN, PBEsol and the LDA, with Bader's charges by critic2 (16 atoms): 164 s on 16 vCPUs (AMD EPYC).", "a film's one-shot HSE06 single point in VASP, after one in r²SCAN+rVV10 (16 atoms): 203 s on 16 vCPUs (AMD EPYC).", "a molecule's r²SCAN+rVV10 relaxation in VASP, and its single points in the other functionals (4 atoms): 344 s on 16 vCPUs (Intel Xeon)."]}